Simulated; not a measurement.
{"formula": "La3Ir7Ge2", "space_group": "R-3m", "property": "plasma frequency and Fermi velocity", "method": {"name": "r²SCAN", "program": "The DFT code and BoltzTraP2 26.3.1", "known_error": "In our tests on 28 metals, its plasma frequencies missed the measured ones by 13% in the median and were mostly too high, most of all in the magnets Fe and FeSn, at 1.7 and 2.6 times the measured."}, "notes": ["BoltzTraP2 interpolated the bands from 826 irreducible k-points. The sums over the Fermi surface are at 300 K, without spin–orbit coupling. The plasma frequency is Drude's, unscreened. All electrons are taken to have one mean free path λ, which isn't calculated. Correlations that make electrons heavier are left out."], "structure": {"cell": {"a": 5.587, "c": 24.504}, "sites": [["La", "3a", 0, 0, 0], ["La", "6c", 0, 0, 0.1414], ["Ir", "3b", 0, 0, 0.5], ["Ir", "18h", 0.167, 0.833, 0.255], ["Ge", "6c", 0, 0, 0.3341]], "relaxed_in": "r²SCAN", "starting_structure": "a calculated one from the Alexandria database"}, "values": {"plasma_frequency_eV": 2.48, "rms_fermi_velocity_1e5_m_per_s": 2.5, "resistivity_times_mean_free_path_1e-16_ohm_m2": 21.4, "lowest_plasma_frequency_eV": 2.37, "highest_plasma_frequency_eV": 2.71, "resistivity_times_mean_free_path_along_best_axis_1e-16_ohm_m2": 19.8, "resistivity_times_mean_free_path_along_worst_axis_1e-16_ohm_m2": 22.4}, "ground_state": {"method": "r²SCAN", "program": "dft", "energy_above_hull_meV_per_atom": 44, "magnetic_order": "none"}, "notes_on_the_results": {"notes": ["The plasma frequency is 2.37 eV in the ab plane and 2.71 along c, with a root mean square of 2.48. On their own k-mesh, these sums have 0.69 states per eV and atom at the Fermi level.", "The resistivity times λ is 22.4 × 10⁻¹⁶ Ω m² in the ab plane and 19.8 along c, with a harmonic mean of 21.4."]}, "run_times": {"this_property": ["r²SCAN single point with band energies (12 atoms, 196 k-points, bands at 42 k-points): 12 s on 4 vCPUs (AMD EPYC).", "r²SCAN single point with band energies, 6 runs (12 atoms, 196 k-points): from 14 s (bands at 132 k-points) to 32 s (bands at 320 k-points) on 16 vCPUs (AMD EPYC), summing to 2.6 min.", "BoltzTraP2, band interpolation and Boltzmann transport, 4 runs (12 atoms, 6 bands): from 3 s (132 irreducible k-points) to 8 s (826 irreducible k-points) on 4 vCPUs (AMD EPYC), summing to 19 s.", "Together these used 43 vCPU-minutes."]}}